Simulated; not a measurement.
{"formula": "CuAu2ZnGa", "space_group": "P2_1/m", "property": "plasma frequency and Fermi velocity", "method": {"name": "r²SCAN", "program": "The DFT code and BoltzTraP2 26.3.1", "known_error": "In our tests on 28 metals, its plasma frequencies missed the measured ones by 13% in the median and were mostly too high, most of all in the magnets Fe and FeSn, at 1.7 and 2.6 times the measured."}, "notes": ["BoltzTraP2 interpolated the bands from 2680 irreducible k-points. The sums over the Fermi surface are at 300 K, without spin–orbit coupling. The plasma frequency is Drude's, unscreened. All electrons are taken to have one mean free path λ, which isn't calculated. Correlations that make electrons heavier are left out."], "structure": {"cell": {"a": 6.332, "b": 3.756, "c": 6.412, "beta": 89.69}, "sites": [["Cu", "2e", 0.2148, 0.25, 0.2582], ["Au", "2e", 0.6722, 0.25, 0.4689], ["Au", "2e", 0.8226, 0.25, 0.0348], ["Zn", "2e", 0.0514, 0.25, 0.6605], ["Ga", "2e", 0.4581, 0.25, 0.8287]], "relaxed_in": "r²SCAN", "starting_structure": "a calculated one from the Alexandria database"}, "values": {"plasma_frequency_eV": 5.9, "rms_fermi_velocity_1e5_m_per_s": 9.49, "resistivity_times_mean_free_path_1e-16_ohm_m2": 14.3, "lowest_plasma_frequency_eV": 5.65, "highest_plasma_frequency_eV": 6.04, "resistivity_times_mean_free_path_along_best_axis_1e-16_ohm_m2": 13.6, "resistivity_times_mean_free_path_along_worst_axis_1e-16_ohm_m2": 15.6}, "ground_state": {"method": "r²SCAN", "program": "dft", "energy_above_hull_meV_per_atom": 60, "magnetic_order": "none"}, "notes_on_the_results": {"notes": ["The plasma frequency is 6.04 eV along b, 5.99 at 16° from [101] and 5.65 at 16° from [10−1], with a root mean square of 5.90. On their own k-mesh, these sums have 0.23 states per eV and atom at the Fermi level.", "The resistivity times λ is 13.6 × 10⁻¹⁶ Ω m² along b, 13.9 at 6° from c and 15.6 at 6° from the normal to the bc plane, with a harmonic mean of 14.3."]}, "run_times": {"this_property": ["r²SCAN single point with band energies, 9 runs (10 atoms, 288 k-points): from 9 s (bands at 360 k-points) to 73 s (bands at 893 k-points) on 16 vCPUs, summing to 5.0 min.", "BoltzTraP2, band interpolation and Boltzmann transport, 4 runs (10 atoms, 5 bands): from 12 s (144 irreducible k-points) to 36 s (2,680 irreducible k-points) on 4 vCPUs (Intel Xeon), summing to 74 s.", "Together these used 86 vCPU-minutes."]}}